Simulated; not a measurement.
{"material": "amorphous SiO₂/largely crystalline HfO₂ with an oxide layer of 75% Ce and 25% Tc", "family": "dipole layers between amorphous silica and largely crystalline hafnia", "design": {"dopant": "Ce", "codopant": "Tc", "share": 25}, "added_cations_1e14_per_cm2": {"Ce": 5.44, "Tc": 1.81}, "method": "Learned potentials made this structure. NEP89 quenched the two films, and PET-MAD relaxed them, and then, with every mass set to 25 u, melted the middle of the stack at 5000 K, held it at 3200 K for 4.5 ps, cooled it to 1400 K in 9 ps and then to 100 K, and relaxed it. r²SCAN at 500 eV (PAW, Γ point, dipole correction) then relaxed it for up to 12 steps, towards 0.12 eV/Å. Atoms tagged 0 stayed where the potentials put them, and those tagged 2 moved as one body. The undoped stacks' and crystalline oxides' values were calculated beforehand in the DFT code, with the same PAW files. A threshold shift is the vacuum step of a blank, which is the same stack with a layer of HfO₂, less this stack's. In trials with Tc alone, no chain of bonds joined the silica to the hafnia in 8 of 11 cells. The shift of such a cell is that of two separate faces with the oxide between them, and not of a bonded gate stack.", "check_against_measurements": "This method missed its check: for six elements, differences between mean shifts were 0.32 V off, where 0.25 was allowed and predicting no change gives 0.44. That supports a large change's direction, and not its size. The other quantities are unchecked. No measured shift was compared for Ce. No measured shift was compared for Tc.", "limits": "There is no silicon channel, gate metal or fixed charge, and the layer was put at the interface by hand. The potentials have no explicit long-range electrostatics. PET-MAD's energies favour large dipoles more than r²SCAN's do, so it probably exaggerates differences between layers. The slab's free faces can set its gap. The melt's height is fixed by an assumed volume for each oxide, which the added thickness mostly repeats.", "note": "This is one small glass. Its step scatters from glass to glass by 0.6 to 1.2 V, depending on the layer, so only the mean of many is a prediction. A state's shares are as the DFT code divides it among the atoms, and another division would give other shares.", "zero_of_the_shifts": "The blank only adds HfO₂ to HfO₂, which should shift nothing, yet its vacuum step lies 0.26 ± 0.05 V from that of the stack with no layer, for an unknown cause. So the zero of these shifts is unsure by about that much, and those from the blank were mostly more negative than the measured ones.", "threshold_shift_of_all_cells_V": {"mean": -0.52, "standard_error": 0.061, "cells": 114, "mean_from_the_stack_with_no_layer": -0.253}, "r2SCAN": {"vacuum_step_hafnia_less_silica_eV": -1.67, "slab_gap_eV": 0.982, "highest_filled_state_shares": {"Si": 0.0, "O": 0.96, "Hf": 0.04, "Tc": 0.0, "Ce": 0.0}, "lowest_empty_state_shares": {"Si": 0.0, "O": 0.45, "Hf": 0.03, "Tc": 0.5, "Ce": 0.01}, "threshold_shift_V": -0.262, "largest_force_left_eV_per_angstrom": 0.373, "dopants": {"Ce": {"effective_coordination_number": 4.43, "oxygen_bond_angstrom": 2.21, "share_of_its_oxygens_on_Si": 0.58, "share_of_its_oxygens_on_Hf": 0.54}, "Tc": {"effective_coordination_number": 3.93, "oxygen_bond_angstrom": 1.735, "share_of_its_oxygens_on_Si": 0.0, "share_of_its_oxygens_on_Hf": 0.67}}, "Si_O_Si_bridges": 40, "oxygens_on_one_Si": 17, "O_O_bonds": 0}, "structure_from_the_learned_potentials": {"cell_angstrom": [10.5, 10.5, 30.0], "elements": "Si O O O O Si Si O O O Si O Si O O Si Si O Si Si O O O O O O O Si O O Si O O O O O O O Si O Si Si O O Si O Si O O O O Si O O O O Si O O O Si O O Si O O Si O O Si Si Si O Hf Hf O O O O O O O O Hf O Hf O O O O O Hf O Hf O Hf O O O O O Hf Hf O O Hf Hf O O O O O Hf Hf O O O O Hf Hf O O O O Hf Hf O O O O Hf Hf O O Hf Hf O Hf Hf O O O Hf O O O O O O Tc Ce O O Ce O O Ce O O Tc O O O O Ce O O Ce O O Ce", "tags": "000001011011011100101010101100101100001101100101011011011110000110100100221222121111112221212121122121112212111222111122122112111222222112212211111111111111111111111111111", "positions_angstrom": [[2.89, 8.423, 5.633], [7.888, 6.806, 5.981], [8.286, 2.009, 6.96], [9.665, 8.575, 5.485], [4.387, 8.602, 5.058], [1.744, 8.82, 15.05], [6.776, 9.222, 8.515], [4.484, 2.904, 10.23], [1.082, 9.999, 14.203], [8.072, 8.752, 7.651], [1.558, 1.353, 11.736], [2.344, 5.401, 16.01], [1.938, 3.24, 6.7], [7.187, 10.322, 9.565], [6.623, 3.625, 18.675], [9.289, 5.012, 9.636], [1.843, 8.073, 8.174], [3.144, 2.26, 6.221], [9.854, 7.018, 11.585], [1.388, 6.0, 6.175], [6.784, 2.015, 10.302], [4.971, 0.527, 5.468], [0.542, 8.093, 11.806], [1.742, 9.541, 5.276], [4.282, 7.135, 17.588], [8.966, 5.626, 8.17], [7.9, 0.784, 12.12], [5.319, 3.18, 17.759], [0.643, 9.047, 7.633], [0.4, 2.81, 6.396], [0.745, 2.641, 9.094], [2.182, 4.626, 5.937], [5.916, 6.571, 11.554], [1.859, 3.74, 18.903], [7.006, 9.18, 5.223], [5.868, 2.868, 5.912], [1.496, 6.551, 7.706], [10.315, 5.756, 5.878], [1.883, 8.795, 11.219], [6.34, 7.922, 9.404], [8.16, 8.385, 6.056], [6.745, 0.374, 11.045], [0.619, 7.626, 15.289], [10.125, 0.452, 6.005], [8.85, 5.644, 6.546], [10.031, 3.632, 9.311], [0.329, 9.528, 6.095], [2.124, 8.215, 9.725], [4.987, 1.571, 7.972], [1.226, 4.649, 13.478], [3.233, 8.603, 12.071], [9.874, 1.693, 6.977], [1.474, 2.286, 10.438], [6.422, 9.133, 11.748], [2.157, 7.042, 5.198], [8.436, 7.657, 11.061], [6.834, 7.768, 10.925], [3.042, 1.746, 12.319], [10.32, 6.013, 10.405], [5.635, 9.435, 7.388], [4.702, 1.822, 6.379], [6.578, 3.609, 8.274], [3.113, 8.473, 7.25], [5.897, 6.03, 13.081], [3.262, 3.166, 14.635], [1.97, 3.516, 8.285], [4.496, 2.044, 11.64], [10.328, 1.296, 8.462], [8.047, 4.34, 6.082], [5.699, 2.528, 9.163], [7.188, 3.207, 6.804], [5.518, 9.542, 5.774], [3.452, 2.104, 23.114], [10.451, 0.634, 24.508], [4.921, 1.89, 14.803], [6.948, 2.104, 23.119], [5.197, 4.592, 24.884], [5.203, 7.033, 24.935], [1.71, 8.92, 21.248], [5.204, 9.841, 24.881], [4.328, 2.268, 18.621], [9.261, 4.854, 19.147], [8.662, 9.09, 14.282], [3.621, 10.027, 20.866], [6.015, 7.482, 13.974], [10.368, 3.409, 20.099], [10.449, 4.632, 22.927], [10.446, 7.355, 23.122], [10.457, 9.883, 22.923], [9.566, 6.33, 13.008], [1.704, 9.838, 24.878], [2.676, 5.396, 18.235], [3.449, 4.633, 22.929], [3.285, 2.917, 20.309], [10.45, 2.107, 23.121], [6.874, 4.222, 20.687], [2.602, 1.105, 20.407], [3.45, 7.353, 23.125], [8.698, 4.592, 24.883], [5.971, 2.607, 16.36], [6.954, 7.351, 23.116], [4.81, 9.02, 13.183], [5.03, 7.226, 19.625], [4.435, 4.484, 17.293], [1.704, 1.78, 24.931], [3.452, 0.634, 24.506], [0.291, 7.919, 17.326], [8.696, 7.036, 24.942], [6.504, 6.028, 20.183], [10.394, 1.219, 20.097], [8.768, 8.912, 21.259], [3.456, 9.878, 22.924], [6.95, 5.885, 24.511], [8.698, 3.222, 23.41], [5.144, 3.376, 21.206], [5.198, 8.449, 21.28], [4.551, 5.46, 13.759], [5.091, 0.537, 11.335], [6.949, 0.636, 24.51], [8.699, 8.472, 23.407], [1.806, 9.172, 16.701], [1.697, 4.588, 24.883], [8.704, 9.844, 24.875], [6.603, 8.541, 19.065], [7.653, 9.521, 17.637], [1.699, 8.469, 23.407], [3.636, 0.952, 15.96], [1.532, 3.371, 21.298], [6.018, 9.822, 16.648], [5.198, 1.785, 24.937], [5.199, 3.224, 23.409], [5.203, 8.47, 23.408], [1.694, 7.03, 24.937], [6.95, 9.881, 22.926], [10.445, 5.884, 24.513], [6.893, 9.792, 20.69], [10.459, 9.438, 18.765], [1.701, 3.222, 23.407], [3.447, 5.883, 24.514], [3.37, 8.506, 14.808], [8.698, 1.784, 24.936], [6.951, 4.629, 22.928], [0.002, 9.789, 20.83], [3.708, 5.707, 19.852], [9.712, 2.577, 18.18], [5.418, 2.678, 12.838], [1.394, 1.054, 17.679], [8.8, 7.984, 17.013], [1.134, 6.59, 18.397], [1.82, 4.084, 14.93], [4.896, 6.212, 15.807], [7.155, 5.108, 13.441], [5.361, 0.508, 20.789], [8.669, 6.984, 14.795], [9.298, 0.299, 16.781], [0.686, 3.056, 15.642], [9.526, 0.417, 13.932], [0.311, 1.668, 12.693], [8.126, 4.614, 10.689], [10.34, 0.855, 18.169], [5.334, 0.139, 14.047], [8.444, 2.459, 14.093], [9.64, 5.488, 16.058], [7.953, 0.218, 19.212], [7.833, 3.205, 12.335], [6.943, 5.856, 16.28], [8.662, 3.31, 21.219], [3.954, 9.837, 17.146], [1.536, 10.359, 11.148], [3.74, 9.014, 19.164], [8.429, 4.415, 17.287]]}, "structure_after_r2SCAN": {"cell_angstrom": [10.5, 10.5, 30.0], "elements": "Si O O O O Si Si O O O Si O Si O O Si Si O Si Si O O O O O O O Si O O Si O O O O O O O Si O Si Si O O Si O Si O O O O Si O O O O Si O O O Si O O Si O O Si O O Si Si Si O Hf Hf O O O O O O O O Hf O Hf O O O O O Hf O Hf O Hf O O O O O Hf Hf O O Hf Hf O O O O O Hf Hf O O O O Hf Hf O O O O Hf Hf O O O O Hf Hf O O Hf Hf O Hf Hf O O O Hf O O O O O O Tc Ce O O Ce O O Ce O O Tc O O O O Ce O O Ce O O Ce", "tags": "000001011011011100101010101100101100001101100101011011011110000110100100221222121111112221212121122121112212111222111122122112111222222112212211111111111111111111111111111", "positions_angstrom": [[2.89, 8.423, 5.633], [7.888, 6.806, 5.981], [8.286, 2.009, 6.96], [9.665, 8.575, 5.485], [4.387, 8.602, 5.058], [1.613, 9.098, 15.176], [6.776, 9.222, 8.515], [4.426, 2.922, 10.19], [0.931, 10.196, 14.234], [8.072, 8.752, 7.651], [1.506, 1.412, 11.722], [2.023, 5.628, 15.94], [1.938, 3.24, 6.7], [7.134, 10.37, 9.54], [6.306, 3.93, 18.675], [9.274, 5.042, 9.647], [1.843, 8.073, 8.174], [3.144, 2.26, 6.221], [9.814, 7.075, 11.641], [1.388, 6.0, 6.175], [6.709, 2.056, 10.314], [4.971, 0.527, 5.468], [0.518, 8.137, 11.825], [1.742, 9.541, 5.276], [3.751, 7.21, 17.734], [8.966, 5.626, 8.17], [7.868, 0.832, 12.097], [5.079, 3.51, 17.656], [0.643, 9.047, 7.633], [0.4, 2.81, 6.396], [0.732, 2.656, 9.085], [2.182, 4.626, 5.937], [5.884, 6.649, 11.623], [1.448, 3.967, 18.931], [7.006, 9.18, 5.223], [5.868, 2.868, 5.912], [1.496, 6.551, 7.706], [10.315, 5.756, 5.878], [1.834, 8.853, 11.206], [6.349, 7.932, 9.422], [8.16, 8.385, 6.056], [6.72, 0.442, 11.016], [0.441, 7.942, 15.508], [10.125, 0.452, 6.005], [8.85, 5.644, 6.546], [10.027, 3.652, 9.378], [0.329, 9.528, 6.095], [2.097, 8.25, 9.729], [4.987, 1.571, 7.972], [1.176, 5.011, 13.259], [3.206, 8.72, 12.032], [9.874, 1.693, 6.977], [1.516, 2.306, 10.402], [6.384, 9.224, 11.716], [2.157, 7.042, 5.198], [8.403, 7.746, 11.139], [6.804, 7.815, 10.955], [2.998, 1.771, 12.337], [10.256, 6.053, 10.466], [5.635, 9.435, 7.388], [4.702, 1.822, 6.379], [6.578, 3.609, 8.274], [3.113, 8.473, 7.25], [5.789, 6.251, 13.198], [3.077, 3.461, 14.483], [1.97, 3.516, 8.285], [4.428, 2.126, 11.626], [10.328, 1.296, 8.462], [8.047, 4.34, 6.082], [5.663, 2.554, 9.139], [7.188, 3.207, 6.804], [5.518, 9.542, 5.774], [3.02, 2.184, 23.163], [10.02, 0.714, 24.556], [4.66, 2.113, 14.761], [6.516, 2.184, 23.168], [4.765, 4.672, 24.933], [4.771, 7.113, 24.984], [1.279, 9.148, 21.269], [4.772, 9.921, 24.929], [4.051, 2.568, 18.512], [9.192, 5.371, 19.627], [8.476, 9.278, 14.51], [3.204, 10.174, 20.917], [5.845, 7.765, 13.954], [9.981, 3.727, 20.391], [10.017, 4.712, 22.976], [10.014, 7.435, 23.171], [10.025, 9.963, 22.972], [9.508, 6.489, 13.109], [1.272, 9.918, 24.927], [2.344, 5.566, 18.135], [3.017, 4.713, 22.978], [2.892, 3.197, 20.23], [10.018, 2.187, 23.17], [6.406, 4.328, 20.756], [2.419, 1.25, 20.036], [3.018, 7.433, 23.173], [8.266, 4.672, 24.932], [5.67, 2.774, 16.327], [6.522, 7.431, 23.165], [4.757, 9.311, 13.075], [4.587, 7.337, 19.622], [4.163, 4.756, 17.15], [1.272, 1.86, 24.98], [3.021, 0.714, 24.554], [0.172, 8.384, 17.484], [8.264, 7.116, 24.991], [6.208, 6.148, 20.078], [9.962, 1.465, 20.216], [8.37, 9.018, 21.302], [3.024, 9.958, 22.973], [6.518, 5.965, 24.56], [8.266, 3.302, 23.458], [4.718, 3.459, 21.246], [4.768, 8.522, 21.323], [4.429, 5.711, 13.87], [5.065, 0.6, 11.429], [6.517, 0.716, 24.559], [8.268, 8.552, 23.456], [1.694, 9.609, 16.78], [1.266, 4.668, 24.932], [8.272, 9.924, 24.924], [6.272, 8.555, 19.137], [7.174, 9.645, 17.705], [1.267, 8.549, 23.456], [3.258, 1.302, 15.902], [1.219, 3.4, 21.364], [5.425, 10.138, 17.012], [4.766, 1.865, 24.986], [4.767, 3.304, 23.458], [4.771, 8.55, 23.457], [1.262, 7.11, 24.986], [6.518, 9.961, 22.975], [10.013, 5.964, 24.561], [6.478, 9.822, 20.776], [10.194, 9.871, 18.838], [1.269, 3.302, 23.456], [3.015, 5.963, 24.563], [3.137, 8.593, 14.793], [8.266, 1.864, 24.985], [6.519, 4.709, 22.977], [-0.444, 9.997, 20.884], [3.439, 5.618, 19.815], [9.042, 2.94, 18.472], [5.298, 2.852, 12.807], [0.634, 1.537, 17.657], [8.631, 8.185, 17.337], [0.932, 6.914, 18.41], [1.632, 4.373, 14.73], [4.439, 6.804, 15.787], [7.059, 5.362, 13.615], [4.998, 0.584, 20.792], [8.511, 7.158, 14.86], [8.703, 0.589, 16.955], [0.439, 3.361, 15.328], [9.408, 0.554, 13.803], [0.253, 1.817, 12.632], [8.074, 4.699, 10.687], [9.617, 1.298, 18.298], [5.172, 0.343, 14.151], [8.355, 2.558, 14.015], [9.036, 5.677, 16.323], [7.591, 0.297, 19.29], [7.652, 3.4, 12.371], [6.496, 6.755, 16.543], [8.174, 3.421, 21.264], [3.484, 10.87, 17.662], [1.44, 10.409, 11.167], [3.429, 9.197, 19.218], [7.858, 5.852, 18.032]]}, "run_times": ["melt and quench of 2 cells with the learned potential PET-MAD, 64 runs (171 atoms): 2,659 to 7,281 s each on 4 vCPUs (AMD EPYC, Intel Xeon).", "r²SCAN relaxation, 127 runs (171 atoms): 703 to 15,956 s each on 16 vCPUs (AMD EPYC, Intel Xeon).", "HSE06 single point, 4 runs (171 atoms): 905 to 3,491 s each on 16 vCPUs (AMD EPYC, Intel Xeon).", "r²SCAN relaxation, with no result as it passed its time limit: 21,604 s on 16 vCPUs (AMD EPYC)."]}